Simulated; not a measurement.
{"formula": "Nb2MoIn", "space_group": "P4/mmm", "property": "orbital make-up of the electronic states", "method": {"name": "r²SCAN, with Löwdin's projections of the states", "program": "our DFT code", "known_error": "In our tests on 61 crystals, our DFT code and VASP agreed within 0.05 eV on a centre and 1 point on a share nine times in ten, but another choice of orbitals often changes a share by 10 to 60% of itself, and typically moves a centre by 0.1 eV, or by 0.3 for an early metal's d and 0.7 for a metal's p."}, "notes": ["Our DFT code projects the states on free atoms' orbitals, made orthogonal by Löwdin's method, and our own script averages over energy, so counts and shares are approximate.", "A shell's centre is the mean energy of the middle 80% of its filled states, over all its element's atoms, and its marks are the means around their 10% and 90% points. Its count includes its share of the bonds, so a formally empty shell has one too.", "Energies are from the Fermi level, and states are counted down to −17 eV. A shell may have gaps between its marks, so its centre is a mean and needn't be a level. Weight in a distant band can pull a mark far out, and the centre too.", "Densities of states are of both spins, and are converged to about 5%, except beside narrow peaks and in dips. Those at the Fermi level are averaged over about 0.1 eV, so beside a steep edge they take in its tail.", "The rest of the states lies in shells that aren't named, such as most elements' outer s, or in no orbital, as between the atoms. Most metals' empty p shells aren't projected on, so their neighbours' counts and shares take in part of that weight.", "These states are calculated without spin–orbit coupling, which would split In 5p."], "structure": {"cell": {"a": 3.362, "c": 6.436}, "sites": [["Nb", "2g", 0, 0, 0.2232], ["Mo", "1c", 0.5, 0.5, 0], ["In", "1d", 0.5, 0.5, 0.5]], "relaxed_in": "r²SCAN", "starting_structure": "a calculated one from the Alexandria database"}, "values": {"filled_shells": {"Nb 4d": {"electrons_per_atom": 4.2, "centre_eV": -2.37, "lower_mark_eV": -4.5, "upper_mark_eV": -0.6}, "Mo 4d": {"electrons_per_atom": 5.2, "centre_eV": -2.52, "lower_mark_eV": -4.0, "upper_mark_eV": -1.1}, "In 5s": {"electrons_per_atom": 1.0, "centre_eV": -6.66, "lower_mark_eV": -8.5, "upper_mark_eV": -3.5}, "In 5p": {"electrons_per_atom": 2.3, "centre_eV": -3.05, "lower_mark_eV": -6.3, "upper_mark_eV": -0.9}}, "states_at_the_fermi_level_per_eV_per_atom": 0.68, "mean_states_per_eV_per_atom_in_ranges_from_the_fermi_level": {"−1.5 to 0 eV": 0.62, "−0.3 to 0 eV": 0.61, "0 to 0.3 eV": 0.68, "0 to 1.5 eV": 0.86}, "shares_at_the_fermi_level_percent": {"Nb 4d": 74, "Mo 4d": 14, "In 5p": 4, "the rest": 7}, "states_at_the_fermi_level_per_eV_per_atom_of_its_element": {"Nb 4d": 1.01, "Mo 4d": 0.38, "In 5s": 0.011, "In 5p": 0.12}}, "ground_state": {"method": "r²SCAN", "program": "our DFT code", "energy_above_hull_meV_per_atom": 72, "magnetic_order": "none"}, "notes_on_the_results": {"notes": ["Within 1.5 eV of the Fermi level the density of states, per eV and atom and averaged over about 0.1 eV, is highest (1.14) at +1.10 eV. Within 1.5 eV of the Fermi level it is lowest (0.35) at −0.45 eV."]}, "run_times": {"this_property": ["Our DFT code, r²SCAN single point with density of states (4 atoms, 726 k-points, 4,000-point k-mesh for the density of states): 60 s on 4 vCPUs (Intel Xeon)."]}}